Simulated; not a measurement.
{"formula": "Cu4ZrTe4", "space_group": "I-42m", "property": "electric field gradients and quadrupole couplings", "method": {"name": "r²SCAN+rVV10", "program": "dft", "known_error": "In our tests on 74 crystals, 83 quadrupole couplings of various elements lay typically 10% from the measured ones, and within 25% four times in five, though small ones can be far off."}, "notes": ["The gradients are for atoms at rest. Vzz is the tensor's principal value of largest size. A coupling is the size of eQVzz/h, for the isotope's tabulated quadrupole moment Q (Stone, IAEA, INDC(NDS)-0833, 2021). A site's number counts its element's sites in the structure's order.", "Spin–orbit coupling is left out, which can move the gradients at and beside Te. In our tests it moved some heavy elements' by next to nothing, and Bi's in Bi₂Se₃ by over half.", "The remaining notes are on the crystal's structure and ground state.", "r²SCAN+rVV10 puts Cu's and Ag's filled d levels too high, so such a compound's gap is typically 0.6 to 1.1 eV too narrow, and can close."], "values": {"sites": {"Cu1": {"Vzz_1e21_V_per_m2": -0.87, "asymmetry": 0.28, "Vzz_axis": "at right angles to c", "isotope": "63Cu", "quadrupole_coupling_size_MHz": 4.65, "highest_NQR_line_MHz": 2.36}, "Cu2": {"Vzz_1e21_V_per_m2": -0.22, "asymmetry": 0.7, "Vzz_axis": "at right angles to c", "isotope": "63Cu", "quadrupole_coupling_size_MHz": 1.15, "highest_NQR_line_MHz": 0.618}, "Zr": {"Vzz_1e21_V_per_m2": -1.15, "asymmetry": 0.0, "isotope": "91Zr", "quadrupole_coupling_size_MHz": 4.88, "highest_NQR_line_MHz": 1.46}, "Te": {"Vzz_1e21_V_per_m2": -8.88, "asymmetry": 0.3}}}, "structure": {"cell": {"a": 5.987, "c": 12.25}, "sites": [["Cu", "4c", 0, 0.5, 0], ["Cu", "4e", 0, 0, 0.2343], ["Zr", "2a", 0, 0, 0], ["Te", "8i", 0.2355, 0.2355, 0.3716]], "relaxed_in": "r²SCAN+rVV10", "starting_structure": "a calculated one from the Alexandria database"}, "ground_state": {"method": "r²SCAN+rVV10", "program": "dft", "energy_above_hull_meV_per_atom": 58, "magnetic_order": "none"}, "notes_on_the_results": {"notes": ["By Löwdin's projections, Cu1's d orbitals hold 9.80 electrons, and dxy + dx²−y² − (dxz + dyz)/2 − dz² is +0.02, with z along the axis of Vzz; Cu2's d orbitals hold 9.81 electrons, and dxy + dx²−y² − (dxz + dyz)/2 − dz² is +0.03, with z along the axis of Vzz. These counts move charge from anions to cations, so they compare only between sites with like neighbours, and to about 0.03 electron. A positive imbalance makes Vzz more positive, but uneven p orbitals, which aren't counted, often outweigh it."]}, "run_times": {"this_property": ["r²SCAN+rVV10 single point with electric field gradients (9 atoms, 200 k-points): 32 s on 4 vCPUs (AMD EPYC).", "r²SCAN+rVV10 single point (9 atoms, 200 k-points): 40 s on 4 vCPUs (AMD EPYC).", "Together these used 4.8 vCPU-minutes."]}}